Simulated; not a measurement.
{"formula": "BaZnWF7", "space_group": "P2_1/c", "property": "effective masses", "method": {"name": "r²SCAN+U without spin–orbit coupling or phonons, as the bare bands' conductivity masses, averaged over each edge's carriers at 300 K", "program": "The DFT code and BoltzTraP2 26.3.1"}, "notes": ["A carrier's mass is the harmonic mean over directions.", "The distance to the next band is the least at one k-point, among the states within 0.1 eV of the edge.", "Spin–orbit coupling on its heavy atoms can change the masses markedly.", "The moments are held in their order, which a real crystal may have lost at 300 K. Another order, even of nearly the same energy, can halve or double a heavy mass.", "Values are capped at 50 mₑ. A heavier mass is only rough, and the interpolation's noise can make it far too light.", "These masses can depend strongly on the U, and with the same U two codes differed by a quarter in one of our tests. Real carriers in such a crystal may hop as small polarons, which are left out.", "Coordinates of k are in the reciprocal axes of the conventional cell.", "The remaining notes are on the crystal's structure and ground state.", "The gap in r²SCAN+U may be too narrow, but a U on Mo or W can also open a gap in a crystal that is really a metal.", "The magnetic orders were compared without spin–orbit coupling, which is strong on W, and can change which is lowest.", "r²SCAN+U can choose the wrong magnetic order, or give one to a crystal that really has none."], "caution": "Some of these results are doubtful; see the notes after them.", "values": {"electron_mass_mₑ": 0.54, "electron_masses_by_direction_mₑ": {"at 8° from the normal to the ab plane": 0.58, "across that direction": 0.53}, "electron_density_of_states_mass_mₑ": 0.54, "effective_density_of_conduction_states_at_300_K_per_cm3": 9.9e+18, "conduction_bottom_at": "Γ", "distance_to_the_next_conduction_band_of_its_spin_eV": 1.16, "hole_mass_mₑ": "over 50", "hole_masses_by_direction_mₑ": {"along b": "over 50", "at 4° from a": "over 50", "at 4° from the normal to the ab plane": "over 50"}, "hole_density_of_states_mass_mₑ": 34, "effective_density_of_valence_states_at_300_K_per_cm3": 5.1e+21, "valence_top_at": "zone-boundary point k = (0.5, 0, 0)", "distance_to_the_next_valence_band_of_its_spin_eV": 0.0}, "structure": {"cell": {"a": 5.656, "b": 10.124, "c": 9.765, "beta": 92.5}, "sites": [["Ba", "4e", 0.2389, 0.1759, 0.0048], ["Zn", "4e", 0.1858, 0.6061, 0.8078], ["W", "4e", 0.3044, 0.6105, 0.1825], ["F", "4e", 0.0058, 0.7123, 0.2451], ["F", "4e", 0.0984, 0.5406, 0.6282], ["F", "4e", 0.1356, 0.0635, 0.6209], ["F", "4e", 0.2375, 0.7008, 0.9909], ["F", "4e", 0.3705, 0.0466, 0.38], ["F", "4e", 0.3991, 0.538, 0.3724], ["F", "4e", 0.4752, 0.7162, 0.7463]], "relaxed_in": "r²SCAN+U (U = 3 eV on W)", "starting_structure": "a calculated one from the Alexandria database"}, "ground_state": {"method": "r²SCAN+U", "program": "dft", "energy_above_hull_meV_per_atom": 40, "magnetic_order": "antiferromagnetic", "kind_of_order_is_decided_in_this_method": false}, "notes_on_the_results": {"notes": ["Holes, whose edge lies at the zone-boundary point k = (0.5, 0, 0): 180 mₑ along b, 570 at 4° from a and 3600 at 4° from the normal to the ab plane, with a harmonic mean of 400. Their density-of-states mass, with all bands and valleys, is 34.4 mₑ. At the edge's own wavevector, the next band of its spin lies 0.02 eV lower. Among the states within 0.1 eV of the edge, that vertical distance falls to zero.", "HSE06 puts the valence top at Γ, so the holes' masses may differ from these.", "The remaining notes are on the crystal's structure and ground state.", "The lowest calculated mixture of competing phases rests on the fitted energy of W, with which that metal's compounds are usually off by 0.1 eV for each of its atoms, and seldom by over 0.3. Alloys and other metal-rich compounds of W are left out in r²SCAN+U, and one of them might lower the mixture.", "The magnetic order is undecided, since the lowest states are too close to rank with confidence.", "The gap depends on the order: in r²SCAN+U and on the same k-points, another state, with a net moment of 1.5 μB per formula unit, has a gap that is 0.14 eV narrower.", "The ground state's band edges weren't searched for again with spin–orbit coupling, so its gap with that may be too wide."], "on_the_method": {"known_error": "We have no test on magnets or on bands as narrow as its holes', whose masses depend strongly on the functional and the U, and whose real carriers often hop as small polarons."}}, "run_times": {"this_property": ["r²SCAN+U single point with band energies, 5 runs (40 atoms, 72 k-points, spin-polarised): from 2.7 min (bands at 38 k-points) to 7.9 min (bands at 320 k-points) on 16 vCPUs, summing to 30 min.", "BoltzTraP2, band interpolation and Boltzmann transport (40 atoms, 14 bands, 276 irreducible k-points): 4 s on 4 vCPUs (AMD EPYC).", "Together these used 7.9 vCPU-hours."]}}